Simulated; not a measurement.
{"material": "Pd₃Sn on Si(111)", "family": "metallic compounds on silicon and germanium", "design": {"semiconductor": "Si", "face": "(111)", "contact": "Pd3Sn"}, "name": "Pd₃Sn on Si(111)", "semiconductor": "Si", "semiconductor_face": "(111)", "contact": "Pd3Sn", "contact_structure": "relaxed from COD 9004160", "contact_space_group": "Pm-3m", "spin": "none, so any magnetic order is left out", "terminating_element": null, "segregated_element": null, "method": "Periodic cells of alternating semiconductor and contact, each with two interfaces and its own orientation of the contact, which takes the strain. The learned potential PET-MAD chose each cell's endings and arrangement. Our DFT code then relaxed all but the semiconductor's middle in r²SCAN (PAW, 480 eV). A barrier joins r²SCAN's Fermi level to the bulk's HSE06 band edges through the electrostatic potential in that middle, with spin–orbit coupling in the valence edge. It and the interface energy are means of the cell's two interfaces. The interface energy is against the bulk semiconductor and the strained contact, whose strain energy is the learned potential's, at the chemical potentials given, which are in the middle of any range that is left free, and against the pure element for any added atoms. That with no reservoir has each cell at the potentials that favour it least, of those that the two crystals allow. A relaxation has settled once its forces are under 0.12 eV/Å and the next step promises under 0.03 eV, or once they are under 0.35 eV/Å and two steps have gained under 0.03 eV.", "check_against_measurements": {"summary": "This method failed its comparison with measurements on such contacts. Against published barriers of 12 compound contacts on Si and Ge, half of them sputtered nitrides and most with one reading, it was 0.30 eV off (root mean square). The difference between two contacts was 0.36 eV off, which is worse than the 0.26 eV of predicting none, and had the right sign in only 7 of 18 pairs that differ by 0.2 eV or more. Three of the nitrides, including the worst miss, had an amorphous layer at the interface, which the calculation lacks, but it fails without them too. SiGe and interface energies are unchecked. So these values are this method's, and aren't known to be a real contact's.", "properties": {}}, "notes": ["every interface is clean and at 0 K; the search lets the outer 3 to 4 Å of each crystal mix, which for a reactive metal can take up most or all of the contact, as that may be only 11 Å thick", "the search is short and can miss the lowest arrangement, and the barriers have no image lowering or band bending", "the k-mesh is shifted to leave out the zone's centre, so states at a band's very edge aren't sampled; a negative barrier means that the Fermi level lies in the band, and its size is rough", "VASP supplied the band edges' small steps from the k-mesh to the true extrema, and the spin–orbit shift"], "caution": "Some of these results are doubtful; see the notes after them.", "electron_barrier_eV": 0.66, "hole_barrier_eV": 0.46, "hse06_band_gap_eV": 1.12, "interface_energy_J_per_m2": 0.0, "interface_energy_with_no_reservoir_J_per_m2": 0.38, "values_are": "means over the cells", "cells_without_a_result": 0, "barrier_standard_error_eV": 0.08, "barrier_standard_error_is": "from the 0.14 eV by which such a contact's cells usually scatter", "chemical_potentials_against_the_elements_eV": {"Si": 0.0, "Pd": -0.36, "Sn": -1.08}, "cells": [{"contact_face": "(110)", "contact_strains_percent": [5.1, -5.8], "area_angstrom2": 89.7, "formula": "Pd59Si104Sn16", "electron_barrier_eV": 0.68, "hole_barrier_eV": 0.44, "interface_energy_J_per_m2": -0.12, "depth_of_the_deepest_atom_whose_bonding_differs_from_the_bulks_angstrom": 3.9, "k_mesh": [4, 2, 1], "largest_force_eV_per_angstrom": 0.066, "relaxation_settled": true, "thickest_mixed_layer_angstrom": 3.9, "contact_atoms": 75, "contact_atoms_over_3.6_angstrom_from_the_semiconductors": 25, "structure_from_the_learned_potential": {"lattice_angstrom": [[0.0, 6.662, 0.0], [-13.463, -3.331, 0.0], [-2.312, 2.277, 36.017]], "species": ["Pd", "Sn", "Pd", "Pd", "Pd", "Pd", "Pd", "Si", "Sn", "Pd", "Sn", "Pd", "Sn", "Pd", "Pd", "Si", "Pd", "Pd", "Si", "Si", "Si", "Si", "Pd", "Pd", "Pd", "Pd", "Si", "Si", "Pd", "Pd", "Pd", "Pd", "Pd", "Si", "Si", "Si", "Si", "Si", "Si", "Si", "Si", "Si", "Si", "Si", "Si", "Si", "Si", "Si", "Si", "Si", "Si", "Si", "Si", "Si", "Si", "Si", "Si", "Si", "Si", "Si", "Si", "Si", "Si", "Si", "Si", "Si", "Si", "Si", "Si", "Si", "Si", "Si", "Si", "Si", "Si", "Si", "Si", "Si", "Si", "Si", "Si", "Si", "Si", "Si", "Si", "Si", "Si", "Si", "Si", "Si", "Si", "Si", "Si", "Si", "Si", "Si", "Si", "Si", "Si", "Si", "Si", "Si", "Si", "Si", "Si", "Si", "Si", "Si", "Si", "Si", "Si", "Si", "Si", "Si", "Si", "Si", "Si", "Pd", "Si", "Si", "Si", "Pd", "Pd", "Si", "Si", "Pd", "Pd", "Pd", "Si", "Pd", "Si", "Si", "Pd", "Si", "Pd", "Pd", "Pd", "Pd", "Si", "Si", "Si", "Pd", "Pd", "Sn", "Sn", "Sn", "Sn", "Pd", "Pd", "Pd", "Pd", "Pd", "Pd", "Pd", "Pd", "Pd", "Pd", "Pd", "Pd", "Sn", "Sn", "Sn", "Sn", "Pd", "Pd", "Pd", "Pd", "Pd", "Pd", "Pd", "Pd", "Pd", "Pd", "Pd", "Pd", "Sn", "Sn", "Sn", "Sn"], "cartesian_positions_angstrom": [[-1.062, 3.978, -14.782], [-5.915, 2.976, -14.685], [-7.387, -1.365, -15.108], [-11.107, 2.795, -14.504], [-9.076, 0.77, -14.486], [-12.722, -1.461, -14.584], [-3.146, 6.056, -14.088], [-3.243, 3.598, -13.74], [-0.235, 6.246, -13.512], [-8.482, 3.5, -13.385], [-10.447, -1.281, -13.138], [-1.769, 1.71, -13.098], [-6.587, -0.014, -13.018], [-12.343, 0.798, -12.649], [-4.529, 1.803, -12.697], [-9.934, 1.806, -12.538], [-4.773, 4.668, -12.109], [-1.754, 4.401, -12.059], [-0.39, 2.511, -11.33], [-3.13, -0.027, -11.656], [-7.175, 4.174, -11.501], [-11.798, 2.6, -10.955], [-7.774, 1.644, -11.301], [-9.604, 3.772, -10.773], [-0.786, 6.802, -10.794], [-10.345, 0.251, -10.743], [-5.352, 2.869, -10.518], [-8.126, -0.579, -10.413], [-5.201, 0.41, -10.369], [-2.828, 2.192, -10.416], [-12.054, -1.779, -10.06], [-13.185, 0.98, -9.879], [-3.16, 4.99, -9.789], [-1.92, 3.357, -8.35], [-3.861, 0.061, -8.292], [-9.615, 3.352, -8.387], [-11.505, -0.012, -8.292], [-0.024, 0.024, -8.393], [-7.694, -0.07, -8.175], [-5.772, 3.304, -8.218], [-1.928, 1.144, -7.512], [-9.611, 1.139, -7.503], [-5.783, 1.091, -7.462], [-13.462, 1.135, -7.443], [-7.715, 4.382, -7.442], [-11.53, -2.256, -7.474], [-3.871, 4.444, -7.452], [-7.693, 4.442, -5.104], [-3.846, 4.442, -5.104], [-5.77, 1.11, -5.104], [0.0, 4.442, -5.104], [-1.923, 1.11, -5.104], [-9.616, 1.11, -5.104], [-11.539, -2.221, -5.104], [-5.77, -1.11, -4.318], [-1.923, 5.552, -4.318], [-3.846, 2.221, -4.318], [-11.539, 2.221, -4.318], [0.0, 2.221, -4.318], [-7.693, 2.221, -4.318], [-9.616, -1.11, -4.318], [-5.77, -1.11, -1.963], [-1.923, 5.552, -1.963], [-3.846, 2.221, -1.963], [-11.539, 2.221, -1.963], [0.0, 2.221, -1.963], [-7.693, 2.221, -1.963], [-9.616, -1.11, -1.963], [-3.846, 0.0, -1.178], [0.0, 6.662, -1.178], [-1.923, 3.331, -1.178], [-9.616, 3.331, -1.178], [-11.539, 0.0, -1.178], [-5.77, 3.331, -1.178], [-7.693, 0.0, -1.178], [-3.846, 0.0, 1.178], [0.0, 6.662, 1.178], [-1.923, 3.331, 1.178], [-9.616, 3.331, 1.178], [-11.539, 0.0, 1.178], [-5.77, 3.331, 1.178], [-7.693, 0.0, 1.178], [-1.923, 1.11, 1.963], [-11.539, -2.221, 1.963], [0.0, 4.442, 1.963], [-7.693, 4.442, 1.963], [-9.616, 1.11, 1.963], [-3.846, 4.442, 1.963], [-5.77, 1.11, 1.963], [-1.923, 1.11, 4.318], [-11.539, -2.221, 4.318], [0.0, 4.442, 4.318], [-7.693, 4.442, 4.318], [-9.616, 1.11, 4.318], [-3.846, 4.442, 4.318], [-5.77, 1.11, 4.318], [0.0, 2.221, 5.104], [-9.616, -1.11, 5.104], [-11.539, 2.221, 5.104], [-5.77, -1.11, 5.104], [-7.693, 2.221, 5.104], [-1.923, 5.552, 5.104], [-3.846, 2.221, 5.104], [-9.684, -1.086, 7.38], [-7.694, 2.218, 7.438], [-1.911, 5.598, 7.45], [-3.843, 2.2, 7.482], [-13.411, -1.134, 7.522], [-5.835, -1.103, 7.517], [-11.572, 2.174, 7.532], [-9.607, 3.36, 8.106], [-1.894, 3.367, 8.124], [-7.815, 0.008, 8.218], [-3.867, -0.024, 8.304], [-5.765, 3.281, 8.288], [-13.466, -3.336, 8.443], [-11.498, -0.051, 8.445], [-5.12, 5.192, 10.035], [-9.375, 3.828, 10.363], [-1.803, 3.915, 10.376], [-8.679, 0.049, 10.447], [-3.956, 0.904, 10.568], [-11.002, -0.891, 10.656], [-5.838, 2.929, 10.665], [-12.115, 3.62, 10.706], [-0.984, 6.267, 10.777], [-10.57, 1.754, 10.993], [-7.478, 4.822, 11.528], [-6.146, 0.262, 11.566], [-7.822, 2.056, 11.58], [-1.834, 1.775, 11.593], [-3.206, 5.553, 11.65], [-3.785, 3.275, 11.804], [-12.381, 0.58, 12.112], [-13.088, -1.778, 12.54], [-1.155, 4.074, 12.685], [-10.14, 3.901, 12.706], [-9.166, -0.018, 12.937], [-4.077, 0.364, 13.308], [-10.933, 1.818, 13.53], [-8.089, 4.453, 13.836], [-6.23, -0.588, 13.886], [-2.427, 1.895, 13.976], [-0.787, 6.281, 14.169], [-4.257, 4.015, 14.309], [-7.614, 1.645, 14.385], [-11.173, -1.039, 14.422], [-11.831, 3.141, 15.373], [-5.056, 1.587, 15.436], [-3.286, -0.4, 15.519], [-1.694, 4.12, 15.582], [-6.641, 3.77, 15.63], [-0.057, 1.984, 15.578], [-8.41, -0.899, 15.823], [-10.018, 1.149, 15.575], [-4.179, 3.972, 17.05], [-0.868, 6.406, 17.045], [-7.548, 1.503, 17.183], [-11.013, -1.209, 17.079], [-2.541, 1.862, 16.984], [-12.696, 0.957, 16.98], [-5.858, -0.562, 16.997], [-9.313, 3.467, 16.977], [-0.054, 2.082, 18.46], [-10.296, 1.169, 18.279], [-3.4, -0.398, 18.416], [-6.688, 3.91, 18.5], [-1.72, 4.172, 18.506], [-11.948, 3.216, 18.501], [-5.009, 1.751, 18.492], [-8.465, -0.719, 18.698], [-2.482, 1.867, 19.832], [-12.597, 0.949, 20.056], [-5.884, -0.525, 19.954], [-9.321, 3.421, 19.663], [-0.836, 6.372, 19.905], [-11.126, -1.239, 19.85], [-4.236, 3.916, 19.975], [-7.338, 1.699, 19.931]]}, "structure_relaxed_in_r2scan": {"lattice_angstrom": [[0.0, 6.662, 0.0], [-13.463, -3.331, 0.0], [-2.334, 2.273, 35.989]], "species": ["Pd", "Sn", "Pd", "Pd", "Pd", "Pd", "Pd", "Si", "Sn", "Pd", "Sn", "Pd", "Sn", "Pd", "Pd", "Si", "Pd", "Pd", "Si", "Si", "Si", "Si", "Pd", "Pd", "Pd", "Pd", "Si", "Si", "Pd", "Pd", "Pd", "Pd", "Pd", "Si", "Si", "Si", "Si", "Si", "Si", "Si", "Si", "Si", "Si", "Si", "Si", "Si", "Si", "Si", "Si", "Si", "Si", "Si", "Si", "Si", "Si", "Si", "Si", "Si", "Si", "Si", "Si", "Si", "Si", "Si", "Si", "Si", "Si", "Si", "Si", "Si", "Si", "Si", "Si", "Si", "Si", "Si", "Si", "Si", "Si", "Si", "Si", "Si", "Si", "Si", "Si", "Si", "Si", "Si", "Si", "Si", "Si", "Si", "Si", "Si", "Si", "Si", "Si", "Si", "Si", "Si", "Si", "Si", "Si", "Si", "Si", "Si", "Si", "Si", "Si", "Si", "Si", "Si", "Si", "Si", "Si", "Si", "Si", "Pd", "Si", "Si", "Si", "Pd", "Pd", "Si", "Si", "Pd", "Pd", "Pd", "Si", "Pd", "Si", "Si", "Pd", "Si", "Pd", "Pd", "Pd", "Pd", "Si", "Si", "Si", "Pd", "Pd", "Sn", "Sn", "Sn", "Sn", "Pd", "Pd", "Pd", "Pd", "Pd", "Pd", "Pd", "Pd", "Pd", "Pd", "Pd", "Pd", "Sn", "Sn", "Sn", "Sn", "Pd", "Pd", "Pd", "Pd", "Pd", "Pd", "Pd", "Pd", "Pd", "Pd", "Pd", "Pd", "Sn", "Sn", "Sn", "Sn"], "cartesian_positions_angstrom": [[-1.028, 3.984, -14.763], [-5.869, 2.984, -14.674], [-7.407, -1.355, -15.087], [-11.109, 2.79, -14.511], [-9.069, 0.805, -14.469], [-12.692, -1.47, -14.581], [-3.132, 6.045, -14.042], [-3.226, 3.567, -13.7], [-0.202, 6.238, -13.481], [-8.501, 3.487, -13.378], [-10.445, -1.262, -13.086], [-1.711, 1.721, -13.09], [-6.621, 0.068, -13.042], [-12.413, 0.712, -12.623], [-4.494, 1.765, -12.681], [-9.976, 1.809, -12.534], [-4.807, 4.66, -12.107], [-1.778, 4.429, -12.025], [-0.414, 2.528, -11.242], [-3.115, -0.024, -11.641], [-7.183, 4.167, -11.518], [-11.803, 2.616, -10.994], [-7.729, 1.637, -11.207], [-9.551, 3.724, -10.762], [-0.76, 6.817, -10.794], [-10.36, 0.34, -10.698], [-5.373, 2.844, -10.53], [-8.2, -0.606, -10.418], [-5.168, 0.428, -10.313], [-2.795, 2.208, -10.422], [-12.0, -1.765, -10.091], [-13.212, 1.033, -9.853], [-3.144, 5.029, -9.764], [-1.939, 3.342, -8.333], [-3.86, 0.058, -8.24], [-9.62, 3.338, -8.372], [-11.519, -0.031, -8.26], [-0.025, 0.01, -8.356], [-7.712, -0.053, -8.178], [-5.797, 3.322, -8.231], [-1.922, 1.132, -7.501], [-9.63, 1.128, -7.498], [-5.797, 1.102, -7.472], [-13.47, 1.098, -7.439], [-7.73, 4.393, -7.447], [-11.538, -2.271, -7.478], [-3.892, 4.435, -7.46], [-7.693, 4.442, -5.104], [-3.846, 4.442, -5.104], [-5.77, 1.11, -5.104], [0.0, 4.442, -5.104], [-1.923, 1.11, -5.104], [-9.616, 1.11, -5.104], [-11.539, -2.221, -5.104], [-5.77, -1.11, -4.318], [-1.923, 5.552, -4.318], [-3.846, 2.221, -4.318], [-11.539, 2.221, -4.318], [0.0, 2.221, -4.318], [-7.693, 2.221, -4.318], [-9.616, -1.11, -4.318], [-5.77, -1.11, -1.963], [-1.923, 5.552, -1.963], [-3.846, 2.221, -1.963], [-11.539, 2.221, -1.963], [0.0, 2.221, -1.963], [-7.693, 2.221, -1.963], [-9.616, -1.11, -1.963], [-3.846, 0.0, -1.178], [0.0, 6.662, -1.178], [-1.923, 3.331, -1.178], [-9.616, 3.331, -1.178], [-11.539, 0.0, -1.178], [-5.77, 3.331, -1.178], [-7.693, 0.0, -1.178], [-3.846, 0.0, 1.178], [0.0, 6.662, 1.178], [-1.923, 3.331, 1.178], [-9.616, 3.331, 1.178], [-11.539, 0.0, 1.178], [-5.77, 3.331, 1.178], [-7.693, 0.0, 1.178], [-1.923, 1.11, 1.963], [-11.539, -2.221, 1.963], [0.0, 4.442, 1.963], [-7.693, 4.442, 1.963], [-9.616, 1.11, 1.963], [-3.846, 4.442, 1.963], [-5.77, 1.11, 1.963], [-1.923, 1.11, 4.318], [-11.539, -2.221, 4.318], [0.0, 4.442, 4.318], [-7.693, 4.442, 4.318], [-9.616, 1.11, 4.318], [-3.846, 4.442, 4.318], [-5.77, 1.11, 4.318], [0.0, 2.221, 5.104], [-9.616, -1.11, 5.104], [-11.539, 2.221, 5.104], [-5.77, -1.11, 5.104], [-7.693, 2.221, 5.104], [-1.923, 5.552, 5.104], [-3.846, 2.221, 5.104], [-9.678, -1.096, 7.374], [-7.695, 2.21, 7.427], [-1.908, 5.592, 7.456], [-3.853, 2.196, 7.491], [-13.418, -1.148, 7.528], [-5.833, -1.12, 7.52], [-11.567, 2.165, 7.52], [-9.604, 3.343, 8.077], [-1.905, 3.356, 8.142], [-7.807, 0.002, 8.2], [-3.87, -0.041, 8.283], [-5.783, 3.262, 8.304], [-13.455, -3.356, 8.435], [-11.497, -0.063, 8.406], [-5.064, 5.158, 10.066], [-9.419, 3.816, 10.329], [-1.816, 3.903, 10.406], [-8.695, 0.061, 10.416], [-3.851, 0.881, 10.543], [-11.007, -0.887, 10.654], [-5.861, 2.918, 10.686], [-12.102, 3.622, 10.696], [-0.948, 6.243, 10.81], [-10.586, 1.749, 11.013], [-7.517, 4.838, 11.494], [-6.088, 0.279, 11.494], [-7.854, 2.044, 11.537], [-1.81, 1.757, 11.63], [-3.192, 5.525, 11.66], [-3.801, 3.232, 11.858], [-12.392, 0.573, 12.11], [-13.05, -1.779, 12.544], [-1.156, 4.078, 12.716], [-10.09, 3.883, 12.697], [-9.176, -0.007, 12.918], [-4.051, 0.357, 13.31], [-10.99, 1.855, 13.547], [-8.061, 4.51, 13.84], [-6.243, -0.523, 13.811], [-2.437, 1.905, 13.99], [-0.8, 6.284, 14.2], [-4.235, 4.03, 14.348], [-7.616, 1.71, 14.348], [-11.134, -1.05, 14.433], [-11.832, 3.158, 15.412], [-5.087, 1.606, 15.423], [-3.323, -0.384, 15.553], [-1.715, 4.13, 15.624], [-6.623, 3.819, 15.645], [-0.05, 1.996, 15.542], [-8.386, -0.863, 15.829], [-9.984, 1.188, 15.545], [-4.187, 3.966, 17.098], [-0.855, 6.4, 17.046], [-7.536, 1.528, 17.192], [-11.001, -1.192, 17.085], [-2.532, 1.863, 16.996], [-12.708, 0.948, 16.996], [-5.849, -0.541, 17.043], [-9.303, 3.493, 16.986], [-0.064, 2.079, 18.424], [-10.287, 1.195, 18.247], [-3.39, -0.384, 18.423], [-6.683, 3.92, 18.517], [-1.717, 4.179, 18.514], [-11.952, 3.225, 18.499], [-5.003, 1.755, 18.498], [-8.474, -0.706, 18.72], [-2.488, 1.894, 19.834], [-12.597, 0.945, 20.056], [-5.868, -0.492, 19.965], [-9.323, 3.418, 19.672], [-0.858, 6.373, 19.878], [-11.14, -1.244, 19.842], [-4.272, 3.91, 20.006], [-7.34, 1.711, 19.946]]}}, {"contact_face": "(111)", "contact_strains_percent": [3.8, 3.8], "area_angstrom2": 89.7, "formula": "Pd56Si128Sn15", "electron_barrier_eV": 0.71, "hole_barrier_eV": 0.41, "interface_energy_J_per_m2": 0.01, "k_mesh": [4, 4, 1], "largest_force_eV_per_angstrom": 0.071, "relaxation_settled": true, "thickest_mixed_layer_angstrom": 4.4, "contact_atoms": 71, "contact_atoms_over_3.6_angstrom_from_the_semiconductors": 23, "structure_from_the_learned_potential": {"lattice_angstrom": [[-1.923, 9.993, 0.0], [-7.693, -6.662, 0.0], [1.052, 4.527, 41.368]], "species": ["Sn", "Sn", "Sn", "Pd", "Pd", "Pd", "Pd", "Pd", "Pd", "Pd", "Pd", "Pd", "Si", "Si", "Si", "Si", "Pd", "Pd", "Sn", "Pd", "Sn", "Pd", "Pd", "Pd", "Si", "Pd", "Si", "Pd", "Si", "Si", "Pd", "Pd", "Si", "Si", "Si", "Si", "Si", "Si", "Si", "Si", "Si", "Si", "Si", "Si", "Si", "Si", "Si", "Si", "Si", "Si", "Si", "Si", "Si", "Si", "Si", "Si", "Si", "Si", "Si", "Si", "Si", "Si", "Si", "Si", "Si", "Si", "Si", "Si", "Si", "Si", "Si", "Si", "Si", "Si", "Si", "Si", "Si", "Si", "Si", "Si", "Si", "Si", "Si", "Si", "Si", "Si", "Si", "Si", "Si", "Si", "Si", "Si", "Si", "Si", "Si", "Si", "Si", "Si", "Si", "Si", "Si", "Si", "Si", "Si", "Si", "Si", "Si", "Si", "Si", "Si", "Si", "Si", "Si", "Si", "Si", "Si", "Si", "Si", "Si", "Si", "Si", "Si", "Si", "Si", "Si", "Si", "Si", "Si", "Si", "Si", "Si", "Si", "Si", "Si", "Si", "Si", "Si", "Si", "Si", "Si", "Si", "Si", "Si", "Si", "Pd", "Si", "Pd", "Pd", "Si", "Si", "Si", "Si", "Pd", "Pd", "Pd", "Pd", "Pd", "Pd", "Pd", "Sn", "Si", "Si", "Pd", "Pd", "Pd", "Pd", "Pd", "Pd", "Pd", "Pd", "Sn", "Pd", "Sn", "Sn", "Si", "Pd", "Pd", "Pd", "Pd", "Pd", "Pd", "Sn", "Sn", "Sn", "Pd", "Pd", "Pd", "Pd", "Pd", "Pd", "Pd", "Pd", "Pd", "Sn", "Sn", "Sn", "Pd", "Pd", "Pd"], "cartesian_positions_angstrom": [[-2.746, 1.146, -17.55], [-6.189, 5.458, -17.499], [-8.279, -0.005, -17.323], [-7.382, 2.781, -17.444], [-3.706, -1.614, -17.39], [-6.991, -4.826, -17.322], [-3.335, 6.099, -17.238], [-5.456, 0.656, -17.24], [-1.533, 3.769, -17.236], [-6.475, -2.026, -17.254], [-4.466, 3.351, -17.14], [-2.896, 9.013, -17.027], [-8.884, 3.366, -15.718], [-4.287, 7.568, -15.564], [-6.105, 2.192, -15.56], [-7.479, -3.202, -15.472], [-1.277, 1.505, -15.456], [-4.711, -3.236, -15.256], [-3.071, 4.536, -15.04], [-1.888, 7.39, -14.97], [-4.686, -0.439, -14.872], [-6.633, -4.988, -13.852], [-1.714, -0.685, -13.824], [-4.839, 2.943, -13.767], [-6.172, 4.973, -13.724], [-6.52, -1.879, -13.617], [-2.884, 1.413, -13.668], [-6.993, 0.961, -13.621], [-8.688, -0.878, -13.477], [-8.821, 2.569, -13.479], [-4.365, 6.578, -13.388], [-1.212, 3.32, -13.389], [-1.923, -1.075, -11.515], [-7.596, -4.459, -11.534], [-5.831, -1.058, -11.467], [-3.794, 2.193, -11.471], [-5.788, 5.574, -11.418], [-7.726, 2.193, -11.35], [-1.864, 5.559, -11.311], [-3.826, 6.696, -10.686], [-5.754, 3.331, -10.692], [-3.865, -0.021, -10.659], [-1.862, 3.293, -10.645], [-5.773, -3.278, -10.628], [-0.032, 0.024, -10.581], [-7.671, 0.008, -10.478], [-3.847, 6.673, -8.285], [-5.758, 3.324, -8.291], [-3.85, -0.004, -8.281], [-1.908, 3.322, -8.26], [-5.765, -3.323, -8.26], [-0.003, 0.018, -8.229], [-7.686, 0.014, -8.153], [-3.84, 4.446, -7.486], [-7.677, 4.445, -7.471], [-3.845, -2.218, -7.469], [-1.935, 1.11, -7.46], [-1.936, 7.787, -7.454], [-5.748, 1.121, -7.45], [-7.686, -2.228, -7.452], [-7.693, -2.221, -5.104], [-1.923, 7.773, -5.104], [-5.77, 1.11, -5.104], [-7.693, 4.442, -5.104], [-1.923, 1.11, -5.104], [-3.846, 4.442, -5.104], [-3.846, -2.221, -5.104], [-5.77, -1.11, -4.318], [-7.693, 2.221, -4.318], [-3.846, 2.221, -4.318], [-5.77, 5.552, -4.318], [-7.693, -4.442, -4.318], [-1.923, 5.552, -4.318], [-1.923, -1.11, -4.318], [-5.77, -1.11, -1.963], [-7.693, 2.221, -1.963], [-3.846, 2.221, -1.963], [-5.77, 5.552, -1.963], [-7.693, -4.442, -1.963], [-1.923, 5.552, -1.963], [-1.923, -1.11, -1.963], [-3.846, 0.0, -1.178], [-5.77, 3.331, -1.178], [-1.923, 3.331, -1.178], [-3.846, 6.662, -1.178], [-5.77, -3.331, -1.178], [-7.693, 0.0, -1.178], [-1.923, 9.993, -1.178], [-3.846, 0.0, 1.178], [-5.77, 3.331, 1.178], [-1.923, 3.331, 1.178], [-3.846, 6.662, 1.178], [-5.77, -3.331, 1.178], [-7.693, 0.0, 1.178], [-1.923, 9.993, 1.178], [-1.923, 1.11, 1.963], [-3.846, 4.442, 1.963], [-7.693, -2.221, 1.963], [-1.923, 7.773, 1.963], [-3.846, -2.221, 1.963], [-5.77, 1.11, 1.963], [-7.693, 4.442, 1.963], [-1.923, 1.11, 4.318], [-3.846, 4.442, 4.318], [-7.693, -2.221, 4.318], [-1.923, 7.773, 4.318], [-3.846, -2.221, 4.318], [-5.77, 1.11, 4.318], [-7.693, 4.442, 4.318], [-7.693, -4.442, 5.104], [-1.923, 5.552, 5.104], [-5.77, -1.11, 5.104], [-7.693, 2.221, 5.104], [-1.923, -1.11, 5.104], [-3.846, 2.221, 5.104], [-5.77, 5.552, 5.104], [-5.76, -1.107, 7.441], [-7.687, 2.232, 7.448], [-5.775, 5.543, 7.459], [-3.836, 2.21, 7.465], [-1.938, -1.139, 7.468], [-7.71, -4.421, 7.476], [-1.954, 5.558, 7.477], [-7.689, 0.001, 8.176], [-0.013, 0.001, 8.205], [-5.76, -3.315, 8.237], [-5.754, 3.324, 8.243], [-3.847, -0.016, 8.258], [-1.942, 3.347, 8.298], [-3.888, 6.642, 8.325], [-7.667, -0.024, 10.501], [-0.035, 0.002, 10.544], [-5.738, 3.309, 10.596], [-5.725, -3.336, 10.606], [-3.864, -0.056, 10.618], [-1.946, 3.353, 10.688], [-3.956, 6.608, 10.734], [-1.938, 7.741, 11.204], [-7.699, 4.394, 11.28], [-5.776, 1.091, 11.352], [-1.948, 1.096, 11.37], [-7.665, -2.207, 11.383], [-3.884, 4.384, 11.603], [-3.868, -2.168, 11.724], [-5.845, -2.846, 13.146], [-1.658, 7.153, 13.408], [-1.915, -1.465, 13.488], [-8.539, -1.817, 13.544], [-7.707, 4.687, 13.588], [-5.692, 1.126, 13.706], [-1.961, 1.007, 13.713], [-4.118, 4.128, 14.046], [-7.735, -4.527, 14.655], [-4.699, -0.858, 14.77], [-5.878, 5.667, 14.811], [-6.547, 3.033, 14.863], [-3.793, 1.876, 14.913], [-7.596, 0.457, 14.942], [-3.047, 6.116, 14.973], [-9.527, 2.809, 15.201], [-6.827, -1.999, 15.205], [-2.854, -2.323, 15.411], [-1.949, 3.753, 15.786], [-1.357, 1.344, 17.17], [-6.331, -0.543, 17.186], [-7.089, -3.275, 17.178], [-3.314, 8.104, 17.189], [-4.41, 5.088, 17.178], [-4.324, -2.647, 17.23], [-5.38, 2.209, 17.282], [-3.626, 0.01, 17.225], [-8.165, 1.952, 17.323], [-7.203, 4.614, 17.233], [-1.438, 5.945, 17.306], [-3.193, 3.036, 17.572], [-5.657, 3.96, 19.484], [-7.595, -1.58, 19.465], [-1.772, -0.409, 19.479], [-8.57, 3.576, 19.528], [-2.735, 4.542, 19.405], [-4.734, -0.945, 19.534], [-0.708, 2.36, 19.574], [-4.67, 6.781, 19.434], [-6.605, 1.208, 19.552], [-5.589, -3.74, 19.528], [-1.755, 7.4, 19.572], [-3.592, 1.764, 19.509], [-6.859, -4.739, 21.897], [-3.142, 6.27, 21.695], [-4.912, 0.804, 21.77], [-1.984, 1.216, 21.785], [-5.926, 5.608, 21.743], [-7.803, 0.071, 21.8], [-4.087, 3.482, 21.682], [-6.039, -2.075, 21.734], [-2.133, 9.006, 21.782], [-1.198, 4.006, 21.754], [-3.063, -1.575, 21.685], [-7.011, 2.871, 21.771]]}, "structure_relaxed_in_r2scan": {"lattice_angstrom": [[-1.923, 9.993, 0.0], [-7.693, -6.662, 0.0], [1.059, 4.517, 41.323]], "species": ["Sn", "Sn", "Sn", "Pd", "Pd", "Pd", "Pd", "Pd", "Pd", "Pd", "Pd", "Pd", "Si", "Si", "Si", "Si", "Pd", "Pd", "Sn", "Pd", "Sn", "Pd", "Pd", "Pd", "Si", "Pd", "Si", "Pd", "Si", "Si", "Pd", "Pd", "Si", "Si", "Si", "Si", "Si", "Si", "Si", "Si", "Si", "Si", "Si", "Si", "Si", "Si", "Si", "Si", "Si", "Si", "Si", "Si", "Si", "Si", "Si", "Si", "Si", "Si", "Si", "Si", "Si", "Si", "Si", "Si", "Si", "Si", "Si", "Si", "Si", "Si", "Si", "Si", "Si", "Si", "Si", "Si", "Si", "Si", "Si", "Si", "Si", "Si", "Si", "Si", "Si", "Si", "Si", "Si", "Si", "Si", "Si", "Si", "Si", "Si", "Si", "Si", "Si", "Si", "Si", "Si", "Si", "Si", "Si", "Si", "Si", "Si", "Si", "Si", "Si", "Si", "Si", "Si", "Si", "Si", "Si", "Si", "Si", "Si", "Si", "Si", "Si", "Si", "Si", "Si", "Si", "Si", "Si", "Si", "Si", "Si", "Si", "Si", "Si", "Si", "Si", "Si", "Si", "Si", "Si", "Si", "Si", "Si", "Si", "Si", "Pd", "Si", "Pd", "Pd", "Si", "Si", "Si", "Si", "Pd", "Pd", "Pd", "Pd", "Pd", "Pd", "Pd", "Sn", "Si", "Si", "Pd", "Pd", "Pd", "Pd", "Pd", "Pd", "Pd", "Pd", "Sn", "Pd", "Sn", "Sn", "Si", "Pd", "Pd", "Pd", "Pd", "Pd", "Pd", "Sn", "Sn", "Sn", "Pd", "Pd", "Pd", "Pd", "Pd", "Pd", "Pd", "Pd", "Pd", "Sn", "Sn", "Sn", "Pd", "Pd", "Pd"], "cartesian_positions_angstrom": [[-2.788, 1.114, -17.546], [-6.175, 5.478, -17.498], [-8.286, -0.032, -17.328], [-7.46, 2.719, -17.495], [-3.69, -1.687, -17.373], [-6.946, -4.789, -17.295], [-3.351, 6.1, -17.226], [-5.498, 0.657, -17.268], [-1.55, 3.795, -17.218], [-6.474, -2.015, -17.108], [-4.562, 3.327, -17.039], [-2.906, 8.966, -16.99], [-8.887, 3.332, -15.732], [-4.261, 7.566, -15.492], [-6.286, 2.128, -15.527], [-7.506, -3.29, -15.434], [-1.281, 1.436, -15.508], [-4.652, -3.24, -15.197], [-3.112, 4.552, -15.014], [-1.85, 7.314, -14.924], [-4.807, -0.458, -14.901], [-6.573, -5.043, -13.884], [-1.567, -0.701, -13.82], [-4.845, 2.825, -13.837], [-6.104, 4.952, -13.663], [-6.538, -2.004, -13.56], [-2.924, 1.277, -13.744], [-6.961, 0.8, -13.56], [-8.729, -1.007, -13.43], [-8.627, 2.514, -13.508], [-4.332, 6.622, -13.293], [-1.25, 3.178, -13.418], [-1.921, -1.081, -11.504], [-7.568, -4.469, -11.553], [-5.847, -1.058, -11.444], [-3.818, 2.198, -11.508], [-5.771, 5.565, -11.376], [-7.729, 2.203, -11.309], [-1.866, 5.58, -11.254], [-3.818, 6.703, -10.639], [-5.751, 3.321, -10.658], [-3.866, -0.019, -10.683], [-1.863, 3.287, -10.677], [-5.763, -3.289, -10.63], [-0.036, 0.028, -10.58], [-7.667, 0.012, -10.438], [-3.854, 6.677, -8.26], [-5.765, 3.324, -8.274], [-3.855, -0.001, -8.291], [-1.918, 3.32, -8.285], [-5.766, -3.316, -8.259], [-0.018, 0.024, -8.229], [-7.682, 0.019, -8.126], [-3.84, 4.442, -7.487], [-7.688, 4.449, -7.475], [-3.849, -2.21, -7.468], [-1.943, 1.116, -7.463], [-1.94, 7.792, -7.451], [-5.744, 1.123, -7.444], [-7.695, -2.234, -7.457], [-7.693, -2.221, -5.104], [-1.923, 7.773, -5.104], [-5.77, 1.11, -5.104], [-7.693, 4.442, -5.104], [-1.923, 1.11, -5.104], [-3.846, 4.442, -5.104], [-3.846, -2.221, -5.104], [-5.77, -1.11, -4.318], [-7.693, 2.221, -4.318], [-3.846, 2.221, -4.318], [-5.77, 5.552, -4.318], [-7.693, -4.442, -4.318], [-1.923, 5.552, -4.318], [-1.923, -1.11, -4.318], [-5.77, -1.11, -1.963], [-7.693, 2.221, -1.963], [-3.846, 2.221, -1.963], [-5.77, 5.552, -1.963], [-7.693, -4.442, -1.963], [-1.923, 5.552, -1.963], [-1.923, -1.11, -1.963], [-3.846, 0.0, -1.178], [-5.77, 3.331, -1.178], [-1.923, 3.331, -1.178], [-3.846, 6.662, -1.178], [-5.77, -3.331, -1.178], [-7.693, 0.0, -1.178], [-1.923, 9.993, -1.178], [-3.846, 0.0, 1.178], [-5.77, 3.331, 1.178], [-1.923, 3.331, 1.178], [-3.846, 6.662, 1.178], [-5.77, -3.331, 1.178], [-7.693, 0.0, 1.178], [-1.923, 9.993, 1.178], [-1.923, 1.11, 1.963], [-3.846, 4.442, 1.963], [-7.693, -2.221, 1.963], [-1.923, 7.773, 1.963], [-3.846, -2.221, 1.963], [-5.77, 1.11, 1.963], [-7.693, 4.442, 1.963], [-1.923, 1.11, 4.318], [-3.846, 4.442, 4.318], [-7.693, -2.221, 4.318], [-1.923, 7.773, 4.318], [-3.846, -2.221, 4.318], [-5.77, 1.11, 4.318], [-7.693, 4.442, 4.318], [-7.693, -4.442, 5.104], [-1.923, 5.552, 5.104], [-5.77, -1.11, 5.104], [-7.693, 2.221, 5.104], [-1.923, -1.11, 5.104], [-3.846, 2.221, 5.104], [-5.77, 5.552, 5.104], [-5.743, -1.123, 7.449], [-7.676, 2.21, 7.454], [-5.765, 5.524, 7.461], [-3.831, 2.179, 7.477], [-1.929, -1.15, 7.473], [-7.692, -4.45, 7.462], [-1.926, 5.536, 7.471], [-7.665, -0.019, 8.194], [0.001, -0.021, 8.203], [-5.76, -3.336, 8.227], [-5.745, 3.302, 8.249], [-3.835, -0.046, 8.308], [-1.918, 3.314, 8.258], [-3.863, 6.618, 8.288], [-7.639, -0.057, 10.538], [-0.011, -0.052, 10.542], [-5.722, 3.263, 10.608], [-5.748, -3.398, 10.591], [-3.838, -0.115, 10.703], [-1.9, 3.284, 10.626], [-3.894, 6.548, 10.677], [-1.912, 7.7, 11.198], [-7.69, 4.339, 11.299], [-5.748, 1.059, 11.409], [-1.9, 1.055, 11.37], [-7.685, -2.243, 11.398], [-3.816, 4.323, 11.513], [-3.844, -2.324, 11.641], [-5.927, -2.69, 13.1], [-1.682, 7.377, 13.466], [-1.988, -1.462, 13.768], [-8.454, -1.579, 13.603], [-7.573, 4.852, 13.582], [-5.658, 1.23, 13.77], [-1.88, 0.969, 13.712], [-3.761, 4.123, 13.933], [-7.669, -4.454, 14.626], [-4.708, -0.819, 14.837], [-5.421, 6.026, 13.599], [-6.028, 3.487, 14.79], [-3.67, 1.869, 14.921], [-7.619, 0.944, 15.014], [-2.965, 6.14, 14.994], [-9.528, 2.959, 15.276], [-6.83, -1.978, 15.237], [-3.059, -2.688, 15.486], [-1.884, 3.793, 15.783], [-1.426, 1.388, 17.16], [-6.42, -0.508, 17.105], [-7.093, -3.256, 17.206], [-3.406, 8.09, 17.105], [-4.648, 5.135, 17.037], [-4.402, -2.547, 17.331], [-5.48, 2.176, 17.198], [-3.662, 0.045, 17.229], [-8.334, 2.129, 17.486], [-7.32, 4.635, 17.245], [-1.429, 6.029, 17.286], [-3.336, 3.132, 17.471], [-5.726, 3.904, 19.402], [-7.661, -1.558, 19.461], [-1.842, -0.455, 19.414], [-8.668, 3.649, 19.734], [-2.859, 4.666, 19.31], [-4.865, -0.771, 19.528], [-0.718, 2.422, 19.53], [-4.679, 6.819, 19.403], [-6.694, 1.263, 19.552], [-5.611, -3.708, 19.538], [-1.779, 7.424, 19.597], [-3.494, 1.862, 19.458], [-6.831, -4.617, 21.942], [-3.151, 6.316, 21.693], [-4.847, 0.898, 21.775], [-1.915, 1.167, 21.715], [-5.891, 5.598, 21.632], [-7.764, 0.069, 21.811], [-4.092, 3.513, 21.644], [-6.029, -2.014, 21.681], [-2.168, 8.957, 21.818], [-1.285, 3.993, 21.704], [-3.141, -1.563, 21.631], [-6.942, 2.882, 21.789]]}}, {"contact_face": "(111)", "contact_strains_percent": [3.8, 3.8], "area_angstrom2": 89.7, "formula": "Pd55Si126Sn14", "electron_barrier_eV": 0.58, "hole_barrier_eV": 0.53, "interface_energy_J_per_m2": 0.12, "k_mesh": [4, 4, 1], "largest_force_eV_per_angstrom": 0.089, "relaxation_settled": true, "thickest_mixed_layer_angstrom": 2.8, "contact_atoms": 69, "contact_atoms_over_3.6_angstrom_from_the_semiconductors": 33, "structure_from_the_learned_potential": {"lattice_angstrom": [[-1.923, 9.993, 0.0], [-7.693, -6.662, 0.0], [-1.467, 3.426, 40.784]], "species": ["Sn", "Sn", "Sn", "Pd", "Pd", "Pd", "Pd", "Pd", "Pd", "Pd", "Pd", "Pd", "Pd", "Sn", "Pd", "Pd", "Pd", "Pd", "Pd", "Pd", "Pd", "Pd", "Si", "Si", "Si", "Si", "Si", "Si", "Si", "Si", "Si", "Si", "Si", "Si", "Si", "Si", "Si", "Si", "Si", "Si", "Si", "Si", "Si", "Si", "Si", "Si", "Si", "Si", "Si", "Si", "Si", "Si", "Si", "Si", "Si", "Si", "Si", "Si", "Si", "Si", "Si", "Si", "Si", "Si", "Si", "Si", "Si", "Si", "Si", "Si", "Si", "Si", "Si", "Si", "Si", "Si", "Si", "Si", "Si", "Si", "Si", "Si", "Si", "Si", "Si", "Si", "Si", "Si", "Si", "Si", "Si", "Si", "Si", "Si", "Si", "Si", "Si", "Si", "Si", "Si", "Si", "Si", "Si", "Si", "Si", "Si", "Si", "Si", "Si", "Si", "Si", "Si", "Si", "Si", "Si", "Si", "Si", "Si", "Si", "Si", "Si", "Si", "Si", "Si", "Si", "Si", "Si", "Si", "Si", "Si", "Si", "Si", "Si", "Si", "Si", "Si", "Si", "Si", "Si", "Si", "Si", "Pd", "Pd", "Pd", "Si", "Si", "Pd", "Si", "Pd", "Pd", "Sn", "Pd", "Pd", "Si", "Pd", "Pd", "Pd", "Si", "Si", "Si", "Pd", "Pd", "Pd", "Pd", "Pd", "Pd", "Pd", "Pd", "Sn", "Sn", "Sn", "Pd", "Pd", "Pd", "Sn", "Pd", "Pd", "Pd", "Sn", "Pd", "Pd", "Pd", "Sn", "Pd", "Pd", "Pd", "Sn", "Pd", "Pd", "Pd", "Sn", "Pd", "Pd", "Pd", "Sn"], "cartesian_positions_angstrom": [[-0.524, 1.389, -17.27], [-6.372, 0.311, -17.164], [-4.507, 5.835, -17.206], [-5.542, -4.61, -17.213], [-2.543, 3.66, -17.218], [-3.652, 1.03, -17.097], [-4.454, -1.922, -17.093], [-1.812, 6.454, -17.043], [-8.273, 2.47, -17.068], [-5.492, 3.275, -17.037], [-7.36, -2.288, -17.037], [-1.696, -1.117, -16.995], [-5.714, 1.571, -14.842], [-1.216, 3.816, -14.926], [-2.012, 8.31, -14.808], [-4.535, 7.013, -14.806], [-7.782, -0.343, -14.778], [-3.808, -0.434, -14.803], [-7.483, 3.971, -14.806], [-5.652, -3.041, -14.787], [-4.037, 4.226, -14.75], [-1.416, 1.045, -14.728], [-3.566, 1.956, -13.933], [-2.46, 6.061, -13.865], [-5.956, 5.441, -13.764], [-7.139, -4.636, -13.719], [-5.774, -0.925, -13.695], [-7.708, 1.926, -13.652], [-1.93, -1.002, -13.574], [-3.791, 2.191, -11.536], [-1.987, 5.62, -11.525], [-7.612, -4.44, -11.417], [-5.791, 5.536, -11.407], [-5.772, -1.084, -11.349], [-7.676, 2.184, -11.336], [-1.929, -1.096, -11.26], [-1.902, 3.363, -10.75], [-5.712, 3.301, -10.659], [-7.739, -0.03, -10.595], [-3.874, 6.644, -10.583], [-5.742, -3.315, -10.574], [-3.855, 0.043, -10.565], [-9.586, 3.346, -10.569], [-1.909, 3.347, -8.34], [-5.745, 3.317, -8.285], [-7.711, -0.014, -8.241], [-3.855, 6.654, -8.233], [-5.758, -3.325, -8.227], [-3.843, 0.021, -8.221], [-9.6, 3.341, -8.224], [-3.831, 4.428, -7.472], [-1.912, 1.139, -7.47], [-7.664, 4.438, -7.462], [-7.696, -2.23, -7.46], [-5.781, 1.109, -7.459], [-1.93, 7.773, -7.455], [-3.841, -2.209, -7.449], [-7.693, -2.221, -5.104], [-1.923, 7.773, -5.104], [-5.77, 1.11, -5.104], [-7.693, 4.442, -5.104], [-1.923, 1.11, -5.104], [-3.846, 4.442, -5.104], [-3.846, -2.221, -5.104], [-5.77, -1.11, -4.318], [-7.693, 2.221, -4.318], [-3.846, 2.221, -4.318], [-5.77, 5.552, -4.318], [-7.693, -4.442, -4.318], [-1.923, 5.552, -4.318], [-1.923, -1.11, -4.318], [-5.77, -1.11, -1.963], [-7.693, 2.221, -1.963], [-3.846, 2.221, -1.963], [-5.77, 5.552, -1.963], [-7.693, -4.442, -1.963], [-1.923, 5.552, -1.963], [-1.923, -1.11, -1.963], [-3.846, 0.0, -1.178], [-5.77, 3.331, -1.178], [-1.923, 3.331, -1.178], [-3.846, 6.662, -1.178], [-5.77, -3.331, -1.178], [-7.693, 0.0, -1.178], [-1.923, 9.993, -1.178], [-3.846, 0.0, 1.178], [-5.77, 3.331, 1.178], [-1.923, 3.331, 1.178], [-3.846, 6.662, 1.178], [-5.77, -3.331, 1.178], [-7.693, 0.0, 1.178], [-1.923, 9.993, 1.178], [-1.923, 1.11, 1.963], [-3.846, 4.442, 1.963], [-7.693, -2.221, 1.963], [-1.923, 7.773, 1.963], [-3.846, -2.221, 1.963], [-5.77, 1.11, 1.963], [-7.693, 4.442, 1.963], [-1.923, 1.11, 4.318], [-3.846, 4.442, 4.318], [-7.693, -2.221, 4.318], [-1.923, 7.773, 4.318], [-3.846, -2.221, 4.318], [-5.77, 1.11, 4.318], [-7.693, 4.442, 4.318], [-7.693, -4.442, 5.104], [-1.923, 5.552, 5.104], [-5.77, -1.11, 5.104], [-7.693, 2.221, 5.104], [-1.923, -1.11, 5.104], [-3.846, 2.221, 5.104], [-5.77, 5.552, 5.104], [-3.809, 2.237, 7.443], [-5.786, 5.551, 7.454], [-5.781, -1.105, 7.456], [-1.943, -1.143, 7.46], [-7.736, -4.442, 7.472], [-7.712, 2.194, 7.484], [-1.913, 5.556, 7.484], [-5.754, 3.312, 8.172], [-3.852, 0.021, 8.193], [-5.805, -3.337, 8.21], [-0.037, -0.014, 8.231], [-3.862, 6.624, 8.266], [-1.929, 3.365, 8.337], [-7.677, -0.017, 8.33], [-5.592, 3.308, 10.494], [-3.828, 0.066, 10.521], [-5.766, -3.241, 10.562], [-1.94, 9.99, 10.61], [-3.868, 6.594, 10.63], [-1.939, 3.405, 10.738], [-7.6, -0.024, 10.734], [-7.602, 4.432, 11.13], [-3.814, -2.137, 11.271], [-1.922, 7.707, 11.276], [-1.949, 1.146, 11.419], [-5.674, 1.079, 11.596], [-7.678, -2.242, 11.631], [-3.842, 4.483, 11.717], [-5.82, 3.214, 12.882], [-6.291, -3.814, 13.044], [-2.415, 9.025, 13.193], [-8.202, 3.758, 13.329], [-4.4, -1.684, 13.486], [-6.802, -1.153, 13.729], [-2.324, 1.392, 13.771], [-4.772, 0.782, 13.875], [-1.228, 3.618, 14.114], [-1.683, 6.44, 13.971], [-3.888, 4.869, 14.207], [-7.572, 1.846, 14.633], [-5.363, 6.672, 14.903], [-6.806, 4.705, 14.985], [-7.909, -5.566, 14.988], [-2.647, -0.686, 14.958], [-5.174, 2.825, 15.136], [-6.699, -3.027, 15.258], [-2.387, 8.757, 15.639], [-3.032, 2.162, 15.988], [-3.938, 7.113, 16.729], [-6.828, -1.153, 16.773], [-4.928, -3.356, 16.898], [-8.788, 0.759, 16.968], [-5.97, 1.594, 16.981], [-4.888, 4.359, 16.967], [-7.953, -3.823, 17.099], [-2.179, 4.788, 16.924], [-4.2, -0.561, 17.053], [-8.09, 3.761, 17.165], [-3.682, 5.591, 19.199], [-2.02, 3.191, 19.199], [-8.462, -0.811, 19.188], [-4.695, 2.685, 19.167], [-7.697, -5.608, 19.286], [-7.684, 2.078, 19.218], [-6.586, 4.897, 19.167], [-2.762, 8.274, 19.144], [-5.687, -0.04, 19.277], [-3.676, -2.283, 19.132], [-2.787, 0.488, 19.072], [-6.529, -2.834, 19.174], [-6.281, 3.17, 21.408], [-4.28, 1.068, 21.453], [-3.503, 3.891, 21.446], [-7.277, 0.487, 21.464], [-2.428, -1.193, 21.356], [-2.31, 6.601, 21.415], [-9.237, 2.731, 21.486], [-5.387, 6.024, 21.424], [-8.194, -2.514, 21.36], [-6.204, -4.544, 21.451], [-5.317, -1.781, 21.4], [-1.562, 1.562, 21.565]]}, "structure_relaxed_in_r2scan": {"lattice_angstrom": [[-1.923, 9.993, 0.0], [-7.693, -6.662, 0.0], [-1.494, 3.425, 40.754]], "species": ["Sn", "Sn", "Sn", "Pd", "Pd", "Pd", "Pd", "Pd", "Pd", "Pd", "Pd", "Pd", "Pd", "Sn", "Pd", "Pd", "Pd", "Pd", "Pd", "Pd", "Pd", "Pd", "Si", "Si", "Si", "Si", "Si", "Si", "Si", "Si", "Si", "Si", "Si", "Si", "Si", "Si", "Si", "Si", "Si", "Si", "Si", "Si", "Si", "Si", "Si", "Si", "Si", "Si", "Si", "Si", "Si", "Si", "Si", "Si", "Si", "Si", "Si", "Si", "Si", "Si", "Si", "Si", "Si", "Si", "Si", "Si", "Si", "Si", "Si", "Si", "Si", "Si", "Si", "Si", "Si", "Si", "Si", "Si", "Si", "Si", "Si", "Si", "Si", "Si", "Si", "Si", "Si", "Si", "Si", "Si", "Si", "Si", "Si", "Si", "Si", "Si", "Si", "Si", "Si", "Si", "Si", "Si", "Si", "Si", "Si", "Si", "Si", "Si", "Si", "Si", "Si", "Si", "Si", "Si", "Si", "Si", "Si", "Si", "Si", "Si", "Si", "Si", "Si", "Si", "Si", "Si", "Si", "Si", "Si", "Si", "Si", "Si", "Si", "Si", "Si", "Si", "Si", "Si", "Si", "Si", "Si", "Pd", "Pd", "Pd", "Si", "Si", "Pd", "Si", "Pd", "Pd", "Sn", "Pd", "Pd", "Si", "Pd", "Pd", "Pd", "Si", "Si", "Si", "Pd", "Pd", "Pd", "Pd", "Pd", "Pd", "Pd", "Pd", "Sn", "Sn", "Sn", "Pd", "Pd", "Pd", "Sn", "Pd", "Pd", "Pd", "Sn", "Pd", "Pd", "Pd", "Sn", "Pd", "Pd", "Pd", "Sn", "Pd", "Pd", "Pd", "Sn", "Pd", "Pd", "Pd", "Sn"], "cartesian_positions_angstrom": [[-0.488, 1.362, -17.25], [-6.33, 0.301, -17.169], [-4.517, 5.828, -17.198], [-5.55, -4.627, -17.243], [-2.492, 3.613, -17.224], [-3.671, 1.054, -17.085], [-4.425, -1.962, -17.086], [-1.839, 6.422, -17.03], [-8.233, 2.408, -17.059], [-5.478, 3.307, -17.046], [-7.322, -2.266, -17.007], [-1.686, -1.096, -16.993], [-5.718, 1.639, -14.868], [-1.227, 3.848, -14.93], [-2.018, 8.333, -14.771], [-4.52, 7.004, -14.782], [-7.754, -0.314, -14.79], [-3.828, -0.44, -14.812], [-7.558, 3.992, -14.794], [-5.62, -3.055, -14.745], [-4.034, 4.191, -14.718], [-1.431, 1.05, -14.691], [-3.582, 1.923, -13.9], [-2.443, 6.065, -13.854], [-5.944, 5.397, -13.762], [-7.175, -4.588, -13.695], [-5.774, -0.951, -13.678], [-7.708, 1.932, -13.644], [-1.961, -1.005, -13.559], [-3.794, 2.191, -11.52], [-1.989, 5.624, -11.52], [-7.635, -4.441, -11.397], [-5.797, 5.53, -11.41], [-5.78, -1.093, -11.339], [-7.685, 2.189, -11.329], [-1.94, -1.097, -11.252], [-1.911, 3.367, -10.741], [-5.72, 3.3, -10.663], [-7.741, -0.03, -10.595], [-3.881, 6.641, -10.585], [-5.75, -3.326, -10.574], [-3.864, 0.037, -10.563], [-9.596, 3.342, -10.569], [-1.916, 3.349, -8.332], [-5.749, 3.319, -8.283], [-7.712, -0.014, -8.239], [-3.861, 6.653, -8.23], [-5.763, -3.324, -8.225], [-3.852, 0.019, -8.216], [-9.607, 3.339, -8.219], [-3.835, 4.427, -7.472], [-1.919, 1.139, -7.474], [-7.668, 4.438, -7.466], [-7.7, -2.23, -7.464], [-5.785, 1.112, -7.461], [-1.932, 7.771, -7.458], [-3.845, -2.211, -7.452], [-7.693, -2.221, -5.104], [-1.923, 7.773, -5.104], [-5.77, 1.11, -5.104], [-7.693, 4.442, -5.104], [-1.923, 1.11, -5.104], [-3.846, 4.442, -5.104], [-3.846, -2.221, -5.104], [-5.77, -1.11, -4.318], [-7.693, 2.221, -4.318], [-3.846, 2.221, -4.318], [-5.77, 5.552, -4.318], [-7.693, -4.442, -4.318], [-1.923, 5.552, -4.318], [-1.923, -1.11, -4.318], [-5.77, -1.11, -1.963], [-7.693, 2.221, -1.963], [-3.846, 2.221, -1.963], [-5.77, 5.552, -1.963], [-7.693, -4.442, -1.963], [-1.923, 5.552, -1.963], [-1.923, -1.11, -1.963], [-3.846, 0.0, -1.178], [-5.77, 3.331, -1.178], [-1.923, 3.331, -1.178], [-3.846, 6.662, -1.178], [-5.77, -3.331, -1.178], [-7.693, 0.0, -1.178], [-1.923, 9.993, -1.178], [-3.846, 0.0, 1.178], [-5.77, 3.331, 1.178], [-1.923, 3.331, 1.178], [-3.846, 6.662, 1.178], [-5.77, -3.331, 1.178], [-7.693, 0.0, 1.178], [-1.923, 9.993, 1.178], [-1.923, 1.11, 1.963], [-3.846, 4.442, 1.963], [-7.693, -2.221, 1.963], [-1.923, 7.773, 1.963], [-3.846, -2.221, 1.963], [-5.77, 1.11, 1.963], [-7.693, 4.442, 1.963], [-1.923, 1.11, 4.318], [-3.846, 4.442, 4.318], [-7.693, -2.221, 4.318], [-1.923, 7.773, 4.318], [-3.846, -2.221, 4.318], [-5.77, 1.11, 4.318], [-7.693, 4.442, 4.318], [-7.693, -4.442, 5.104], [-1.923, 5.552, 5.104], [-5.77, -1.11, 5.104], [-7.693, 2.221, 5.104], [-1.923, -1.11, 5.104], [-3.846, 2.221, 5.104], [-5.77, 5.552, 5.104], [-3.812, 2.237, 7.441], [-5.786, 5.553, 7.454], [-5.78, -1.105, 7.456], [-1.947, -1.134, 7.459], [-7.736, -4.434, 7.477], [-7.716, 2.197, 7.484], [-1.92, 5.559, 7.477], [-5.758, 3.314, 8.159], [-3.851, 0.023, 8.197], [-5.798, -3.338, 8.22], [-0.041, -0.008, 8.236], [-3.864, 6.636, 8.257], [-1.933, 3.37, 8.332], [-7.684, -0.018, 8.312], [-5.599, 3.308, 10.474], [-3.822, 0.072, 10.528], [-5.754, -3.234, 10.575], [-1.949, 10.0, 10.623], [-3.874, 6.605, 10.623], [-1.94, 3.431, 10.736], [-7.589, -0.021, 10.708], [-7.602, 4.431, 11.122], [-3.807, -2.128, 11.286], [-1.908, 7.695, 11.238], [-1.956, 1.187, 11.427], [-5.682, 1.087, 11.548], [-7.662, -2.224, 11.607], [-3.86, 4.494, 11.676], [-5.845, 3.187, 12.85], [-6.345, -3.846, 13.029], [-2.398, 8.922, 13.185], [-8.206, 3.707, 13.314], [-4.395, -1.7, 13.517], [-6.792, -1.164, 13.747], [-2.314, 1.459, 13.774], [-4.77, 0.774, 13.861], [-1.212, 3.637, 14.224], [-1.682, 6.39, 14.087], [-3.914, 4.828, 14.147], [-7.544, 1.805, 14.605], [-5.343, 6.65, 14.886], [-6.803, 4.679, 14.979], [-7.883, -5.6, 14.973], [-2.617, -0.613, 14.961], [-5.154, 2.818, 15.128], [-6.657, -3.03, 15.259], [-2.379, 8.755, 15.652], [-3.043, 2.195, 16.003], [-3.972, 7.173, 16.725], [-6.79, -1.157, 16.77], [-4.897, -3.352, 16.875], [-8.81, 0.694, 16.933], [-5.972, 1.63, 16.991], [-4.844, 4.368, 16.958], [-7.968, -3.794, 17.081], [-2.178, 4.779, 16.993], [-4.19, -0.535, 17.059], [-8.065, 3.754, 17.173], [-3.65, 5.638, 19.204], [-2.054, 3.165, 19.209], [-8.411, -0.844, 19.188], [-4.706, 2.686, 19.18], [-7.677, -5.562, 19.26], [-7.736, 2.066, 19.215], [-6.538, 4.882, 19.149], [-2.773, 8.291, 19.161], [-5.679, -0.009, 19.263], [-3.686, -2.297, 19.124], [-2.766, 0.458, 19.096], [-6.503, -2.863, 19.165], [-6.287, 3.141, 21.394], [-4.261, 1.08, 21.455], [-3.529, 3.943, 21.441], [-7.268, 0.49, 21.448], [-2.453, -1.236, 21.352], [-2.259, 6.615, 21.421], [-9.276, 2.778, 21.485], [-5.401, 6.035, 21.401], [-8.198, -2.568, 21.346], [-6.166, -4.555, 21.433], [-5.338, -1.763, 21.37], [-1.564, 1.548, 21.562]]}}], "notes_on_the_results": {"notes": ["in all of its cells the two crystals have mixed, so the interface isn't abrupt: the barrier there is that of the mixed layer found, and not of the contact's own crystal and face, and the interface energy includes the heat of that reaction, as far as this thin cell and short search let it go", "the search could add or remove atoms at the chemical potentials given, as if from a reservoir, and the interface energy includes what that gained; had the two crystals been their only source, with pure elements left over, the same cells would give 0.38 J/m², or less if those elements reacted in turn"]}, "run_times": ["structure search with the learned potential PET-MAD, 4 runs (179 to 224 atoms): 757 to 1,425 s each on 16 vCPUs (AMD EPYC, Intel Xeon).", "r²SCAN relaxation in our DFT code, 3 runs (179 to 199 atoms): 197 to 714 s each on 16 vCPUs (AMD EPYC).", "r²SCAN single point in our DFT code (179 atoms): 1,040 s on 16 vCPUs (AMD EPYC).", "r²SCAN single point in our DFT code, 2 runs (195 to 199 atoms): 192 to 288 s each on 60 vCPUs (AMD EPYC, Intel Xeon)."]}